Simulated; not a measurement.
{"formula": "Ag2GeF8", "space_group": "C2/m", "property": "dielectric response", "method": {"name": "r²SCAN+rVV10 finite displacements for the vibrations and the Born charges, by forces and Berry phases, and HSE06 perturbation theory for the electronic permittivity, at 0 K, in its magnetic order", "program": "dft", "known_error": "In our tests of this method on magnetic insulators in which HSE06 gave a value, most of them with a U, the electronic permittivity was typically 5% from the measured one (12 crystals, whose mean errors reached 10%), and the static one typically 7% (15, many measured at room temperature, whose mean errors reached 21%), but no tested crystal had a moment on a 4d or 5d metal."}, "notes": ["Perturbation theory here doesn't take r²SCAN with spin, so the electronic permittivity is HSE06's, on the same structure.", "The indices and the reflectance, at normal incidence, hold well below the gap and above the vibrations, and the polarisability is by Clausius and Mossotti's relation. A single permittivity is a mean over directions, and the single index and the reflectance follow from the mean electronic permittivity. The principal indices are listed lowest first, and the birefringence is their spread.", "Tensors have x along a and y in the plane of a and b, and a Born tensor is that of the atom at its site's listed position, with a row for each direction of the field. An element's sites are numbered in the structure's order.", "The listed frequencies are harmonic, at Γ and transverse, with each degenerate set given once. Stability away from Γ wasn't calculated.", "The remaining notes are on the crystal's structure and ground state.", "Without a U, the gap in r²SCAN+rVV10 of a compound with moments on an open d shell can be several times too narrow.", "r²SCAN+rVV10 can choose the wrong magnetic order, or give one to a crystal that really has none."], "caution": "Some of these results are doubtful; see the notes after them.", "values": {"static_permittivity": 7.51, "electronic_permittivity": 2.8, "ionic_permittivity": 4.71, "refractive_index": 1.67, "principal_refractive_indices": [1.576, 1.618, 1.816], "birefringence": 0.24, "reflectance_below_the_gap": 0.063, "electronic_polarisability_Å3_per_formula_unit": 12.6, "static_permittivity_tensor": [[6.87, 0, -1.9], [0, 5.76, 0], [-1.9, 0, 9.9]], "electronic_permittivity_tensor": [[3.26, 0, -0.16], [0, 2.48, 0], [-0.16, 0, 2.66]], "born_charges_e": [{"site": "Ag", "mean": 2.27, "tensor": [[2.69, 0, -0.22], [0, 2.07, 0], [-0.07, 0, 2.06]]}, {"site": "Ge", "mean": 4.18, "tensor": [[4.52, 0, -1.53], [0, 4.15, 0], [0.08, 0, 3.86]]}, {"site": "F1", "mean": -1.23, "tensor": [[-2.28, 0, 0.75], [0, -0.56, 0], [0.55, 0, -0.86]]}, {"site": "F2", "mean": -0.9, "tensor": [[-0.87, 0, 0.19], [0, -0.48, 0], [-0.09, 0, -1.35]]}, {"site": "F3", "mean": -1.11, "tensor": [[-0.9, 0, 0.02], [-0.34, -1.55, -0.34], [-0.21, -0.29, -0.89]]}], "infrared_active_frequencies_cm-1": [42, 134, 151, 174, 199, 251, 256, 296, 308, 324, 376, 440, 563, 588, 588], "permittivity_that_each_adds": [1.62, 0.02, 0.43, 0.68, 0.01, 0.04, 0.67, 0.16, 0.14, 0.14, 0.16, 0.07, 0.29, 0.21, 0.09], "other_optical_frequencies_cm-1": [54, 99, 102, 119, 155, 196, 197, 281, 314, 337, 394, 438, 463, 481, 633], "highest_polar_longitudinal_frequency_cm-1": 665}, "structure": {"cell": {"a": 8.814, "b": 7.048, "c": 4.594, "beta": 98.37}, "sites": [["Ag", "4i", 0.3567, 0, 0.7258], ["Ge", "2a", 0, 0, 0], ["F", "4i", 0.1196, 0, 0.708], ["F", "4i", 0.4113, 0, 0.2449], ["F", "8j", 0.1223, 0.1776, 0.1894]], "relaxed_in": "r²SCAN+rVV10", "starting_structure": "a calculated one from the Alexandria database"}, "ground_state": {"method": "r²SCAN+rVV10", "program": "dft", "energy_above_hull_meV_per_atom": 39, "magnetic_order": "antiferromagnetic"}, "notes_on_the_results": {"notes": ["Of the 4.71 that the ions add to the mean permittivity, 1.62 comes from the vibration at 42 cm⁻¹ (kinetic energy 45% F, 35% Ag and 20% Ge), 0.68 from that at 174 cm⁻¹ (58% F and 40% Ag) and 0.67 from that at 256 cm⁻¹ (86% F and 12% Ag). The polar vibrations' mean frequency, weighted by what each adds and taken over inverse squares, is 70 cm⁻¹.", "The lowest optical vibration's kinetic energy is 45% F, 35% Ag and 20% Ge, and the highest one's 99% F.", "Where the gap without exact exchange is narrow or closed, as it is here, HSE06's electronic permittivity can be far off.", "The structure's symmetry forbids piezoelectricity.", "For comparison, the crystal was relaxed again and calculated wholly in PBEsol, with a U of 5 eV on Ag, without dispersion forces. Its volume there is 5.6% larger. Its gap on the k-mesh is then 1.37 eV. That gives a mean electronic permittivity of 3.43 and a static one of 7.26, with the lowest vibration at 56 cm⁻¹. That relaxation, and any run in PBEsol with phonons or Berry phases, count in this record's times, but not in its values.", "The remaining notes are on the crystal's structure and ground state.", "The crystal's relaxation moved far from the starting structure.", "The crystal's strongest bonds, judged by their lengths, formed layers before its relaxation, and now form a three-dimensional network."]}, "run_times": {"this_property": ["r²SCAN+rVV10 finite-difference Γ-point phonons with their ground state, 2 runs (22 atoms, spin-polarised): 7.3 min (84 k-points) and 24 min (294 k-points) on 16 vCPUs (Intel Xeon).", "r²SCAN+rVV10 single point with Berry-phase polarisation, 21 runs (22 atoms, 6×6×6 k-mesh, spin-polarised): 20 s to 2.1 min each on 16 vCPUs, summing to 23 min.", "HSE06 single point (22 atoms, 36 k-points, spin-polarised): 67 s on 16 vCPUs (Intel Xeon).", "HSE06 DFPT permittivity and Born charges with their ground state (22 atoms, 36 k-points, further k-points of its own for the field's response, spin-polarised): 18 min on 32 vCPUs (AMD EPYC).", "PBEsol+U single point, 4 runs (22 atoms, spin-polarised): from 12 s (24 k-points, light settings) to 26 s (32 k-points) on 4 vCPUs (Intel Xeon), summing to 76 s.", "PBEsol+U single point (22 atoms, 144 k-points, spin-polarised): 13 s on 16 vCPUs (Intel Xeon).", "PBEsol+U search for the lowest filling of the orbitals, 2 runs (22 atoms, spin-polarised, light settings): 8 s (2×2×2 k-mesh) and 22 s (12 k-points) on 4 vCPUs (Intel Xeon).", "PBEsol+U relaxation, 2 runs (22 atoms, 32 k-points, spin-polarised): 11 s (2 steps) and 24 s (10 steps) on 16 vCPUs (Intel Xeon).", "PBEsol+U single point with band energies, 3 runs (22 atoms, 144 k-points, spin-polarised): from 10 s (bands at 26 k-points) to 31 s (bands at 37 k-points) on 16 vCPUs, summing to 57 s.", "PBEsol+U DFPT Γ-point phonons, permittivity and Born charges with their ground state (22 atoms, 45 k-points, further k-points of its own for the field's response, spin-polarised): 2.9 min on 16 vCPUs (Intel Xeon).", "Together these used 26 vCPU-hours."]}}